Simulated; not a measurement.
{"formula": "Cs2UF6", "space_group": "Immm", "property": "magnetic ground state among collinear orders", "method": {"name": "r²SCAN+U (U = 1 eV on uranium)", "program": "dft", "known_error": "On oxides and halides of Ce and uranium we have tested it on only two measured magnets, which are too few to give its error."}, "notes": ["The moments are spins alone, and a site's is that within a sphere whose radius is about 0.4 of its atom's shortest bond.", "The values with spin–orbit coupling rest on a further run, with no atom moved and the spins started along c. All the others leave it out. A small change in an actinide's spin doesn't show that the coupling matters little.", "The moments on uranium are the spins alone, without the orbital moment, which opposes the spin and is usually as large or larger. The real moments on uranium, and their order, may be quite different, or they may vanish.", "In our tests on UO₂, CeO₂ and CeF₃, the gap in r²SCAN+U was about 1 to 3 eV too narrow (against the measured gaps in Chen and Kaltsoyannis, J. Phys. Chem. C 126, 11426, 2022; Lukens et al., Chemical Science, 2023; and Itoh et al., Journal of Luminescence, 2009).", "With spin–orbit coupling a gap in r²SCAN+U is usually too narrow, so it needn't be nearer the real one than the gap without."], "caution": "Some of these results are doubtful; see the notes after them.", "values": {"magnetic_order": "ferromagnetic", "kind_of_order_is_decided_in_this_method": false, "net_moment_μB_per_formula_unit": 2.0, "magnetisation_T": 0.12, "site_moments_μB": {"U": 1.68}, "with_spin_orbit": {"sizes_of_spin_moments_μB": {"U": 1.59}, "net_spin_moment_μB_per_formula_unit": 1.91}, "without_it_on_the_same_k_points": {"sizes_of_spin_moments_μB": {"U": 1.68}, "net_spin_moment_μB_per_formula_unit": 2.0}, "list_of_orders": [{"order": "spins opposed in none of the U–U pairs at 4.19 Å, none at 6.90 Å and all at 7.75 Å", "energy_meV_per_magnetic_atom": -0.1}, {"order": "parallel spins", "energy_meV_per_magnetic_atom": 0}, {"order": "spins opposed in none of the U–U pairs at 4.19 Å, all at 6.90 Å and half at 7.75 Å", "energy_meV_per_magnetic_atom": 0.0}, {"order": "spins opposed in all of the U–U pairs at 4.19 Å, none at 6.90 Å and half at 7.75 Å", "energy_meV_per_magnetic_atom": 0.2}]}, "structure": {"cell": {"a": 4.186, "b": 6.902, "c": 13.223}, "sites": [["Cs", "4i", 0, 0, 0.3357], ["U", "2a", 0, 0, 0], ["F", "4h", 0, 0.3221, 0.5], ["F", "8l", 0, 0.2019, 0.1299]], "relaxed_in": "r²SCAN+U (U = 1 eV on uranium)", "starting_structure": "a guess, made by putting other elements into another crystal's structure, and relaxing or resizing it with learned potentials"}, "ground_state": {"method": "r²SCAN+U", "program": "dft", "energy_above_hull_meV_per_atom": 8}, "notes_on_the_results": {"notes": ["By their coarse meshes of k-points, the list's energies can be several meV off.", "The lowest orders that were compared lie within 1 meV per magnetic atom of each other, so in this method the crystal would order only below about 10 K, if at all, unless other pairs of spins couple more strongly.", "The crystal lies 8 meV per atom above another structure of this formula, one built by analogy with a form of Rb₂UF₆, in space group Cmcm.", "The magnetic order is undecided, since the lowest states are too close to rank with confidence. One of them has opposed spins and no net moment, and the values are for another.", "This is the lowest state found from six collinear starts. The list's distances and energies, per U, are from rougher runs with fewer k-points, on the structure relaxed from parallel spins. With the full k-points, and relaxed only where that promised a gain, the best other state lies within 0.1 meV per U of it. In the rougher runs, an opposed order at +0.2 meV per U has a gap in r²SCAN+U that is 0.13 eV wider than parallel spins'. The list leaves out further states, from +0.2 up.", "The electrons with a U may settle in several states, and this is the lowest that a search found in this cell."]}}